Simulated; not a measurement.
{"formula": "In2TeO6", "space_group": "P321", "property": "electronic permittivity and Born charges", "method": {"name": "HSE06 perturbation theory, with the ions held, on the structure from r²SCAN", "program": "dft", "known_error": "In our tests of HSE06 on 19 crystals without moments, the electronic permittivity was typically 2% from the measured one, and at worst 35% too low."}, "notes": ["Those differ slightly, which adds to the error of any difference between the runs, and can by itself fail a check.", "The structure's stability wasn't tested in HSE06.", "The values leave out spin–orbit coupling.", "The remaining notes are on the crystal's structure and ground state.", "The gap of an oxide of Zn, Cd, In or tetravalent Sn in r²SCAN is often half the real one."], "caution": "Some of these results are doubtful; see the notes after them.", "structure": {"cell": {"a": 8.923, "c": 4.845}, "sites": [["In", "3e", 0.3698, 0, 0], ["In", "3f", 0.7065, 0, 0.5], ["Te", "1a", 0, 0, 0], ["Te", "2d", "1/3", "2/3", 0.4913], ["O", "6g", 0.0864, 0.2059, 0.2194], ["O", "6g", 0.1285, 0.5887, 0.2677], ["O", "6g", 0.2206, 0.46, 0.7148]], "relaxed_in": "r²SCAN", "starting_structure": "a calculated one from the Materials Project"}, "values": {"electronic_permittivity": null, "refractive_index": null, "principal_refractive_indices": null, "birefringence": null, "reflectance_below_the_gap": null, "electronic_polarisability_Å3_per_formula_unit": null, "electronic_permittivity_tensor": null, "born_charges_e": null}, "ground_state": {"method": "r²SCAN", "program": "dft", "energy_above_hull_meV_per_atom": 0, "magnetic_order": "none"}, "notes_on_the_results": {"notes": ["The numbers that follow are only as calculated, and are too unsure to count as results. The response to a field didn't converge with the k-points of our usual mesh, and a run on a finer one gave no result.", "Electronic permittivity ε∞, with the ions held: 3.85 in the plane of a and b and 3.67 along c, with a mean of 3.79. Well below the gap and above the vibrations, the mean gives a refractive index of 1.948, and the birefringence is 0.047, with the lower index for a field along c.", "Born charges in e, as means over directions, with their range over an element's sites: In +3.46 to +3.71, Te +5.10 to +5.13, O −2.06 to −2.04.", "The remaining notes are on the crystal's structure and ground state.", "An estimate puts this formula's other structure higher. It rests on a stored DFT result in the DFT code's r²SCAN+rVV10, shifted by a fit to the scale of the DFT code's r²SCAN. Only the shift depends on a structure that a learned potential relaxed."]}, "run_times": {"this_property": ["HSE06 single point (27 atoms, 16 k-points): 33 s on 16 vCPUs (AMD EPYC).", "HSE06 DFPT permittivity and Born charges with their ground state (27 atoms, 16 k-points): 14 min on 16 vCPUs (AMD EPYC).", "r²SCAN DFPT permittivity and Born charges with their ground state (27 atoms, 16 k-points): 78 s on 16 vCPUs (AMD EPYC).", "r²SCAN DFPT permittivity and Born charges with their ground state (27 atoms, 45 k-points, further k-points of its own for the field's response): 1.7 min on 16 vCPUs (AMD EPYC).", "HSE06 DFPT permittivity and Born charges with their ground state, unfinished (27 atoms, 72 k-points): 10 h on 32 vCPUs (AMD EPYC).", "Together these used 325 vCPU-hours."]}}